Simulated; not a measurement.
{"formula": "Na2Ti2As2O", "space_group": "I4/mmm", "property": "sound speeds, the Debye temperature, and rough estimates of the thermal conductivity", "method": {"name": "Christoffel's equation for sound, starting from the crystal as relaxed in rev-vdW-DF2", "program": "VASP 6.6.1", "run_in": "rev-vdW-DF2", "by_quantity": ["Debye temperature, longitudinal speed of sound, transverse speed of sound: rev-vdW-DF2, from the elastic constants"], "in_general": "The elastic constants, from strained cells in the ground state's own method, give the speeds and the Debye temperature. Cahill's model gives the conductivity of a glass, and Slack's formula a rough one for the crystal, with no scattering calculated and the anharmonicity guessed from Poisson's ratio. In our test on 51 measured crystals, with r²SCAN's elastic constants, Slack's was typically off by a factor of 2.6, either way. The ground state's own program gives the stresses. Our own scripts fit the elastic constants to them, and apply the published formulas.", "caveats": ["The ground state's runs didn't search the filling of the open d or f shell, so a state of lower energy, perhaps with a gap, may have been missed."]}, "structure": {"cell": {"a": 4.046, "c": 15.23}, "sites": [["Na", "4e", 0, 0, 0.1817], ["Ti", "4c", 0, 0.5, 0], ["As", "4e", 0, 0, 0.3814], ["O", "2a", 0, 0, 0]], "relaxed_in": "rev-vdW-DF2", "starting_structure": "a calculated one from the Materials Project"}, "values": {"longitudinal_sound_speed_of_a_polycrystal_in_km/s": 5.18, "shear_sound_speed_of_a_polycrystal_in_km/s": 2.77, "Debye_mean_of_the_sound_speeds_in_km/s": 3.06, "highest_sound_speed_in_any_direction_in_km/s": 6.11, "lowest_sound_speed_in_any_direction_in_km/s": 2.56, "acoustic_impedance_of_a_polycrystal_in_MRayl": 21.2, "Debye_temperature_from_the_elastic_constants_in_K": 349, "least_lattice_thermal_conductivity_at_300_K_by_Cahill's_model_in_W/(m_K)": 0.79, "lattice_thermal_conductivity_at_300_K_by_Slack's_formula_in_W/(m_K)": null}, "notes_on_the_results": {"notes": ["Sound, from the elastic constants by VASP's rev-vdW-DF2: in a polycrystal 5.18 km/s lengthwise and 2.77 in shear, from a bulk modulus of 68.0 GPa, a shear modulus of 31.5 GPa and a density of 4.10 g/cm³. Its acoustic impedance is 21.2 MRayl.", "The three waves' speeds in km/s are 6.00, 2.84 and 2.56 along a; 4.49, 2.56 and 2.56 along c. Over all directions they range from 2.56 to 6.11.", "Debye temperature: 349 K, from a mean speed of 3.06 km/s, which is over the single crystal's directions and weights the slowest waves most.", "Cahill's model gives 0.79 W/(m K) at 300 K for the conductivity that its lattice would have as a glass, which is roughly the least that it could have.", "In rev-vdW-DF2 it is a metal, whose electrons carry and scatter heat, so Slack's estimate is left out."]}, "run_times": {"this_calculation": ["The learned potential PET-OMat, finite-difference Hessian to precondition DFT's relaxation, 7 runs (7 atoms): 10 to 12 s each on 4 vCPUs (AMD EPYC), summing to 73 s.", "VASP, rev-vdW-DF2 relaxation in a fixed cell for the elastic constants, 7 runs (7 atoms, 17×17×17 k-mesh, spin-polarised): from 25 min (2 steps) to 3.4 h (3 steps) on 16 vCPUs, summing to 14 h.", "Together these used 224 vCPU-hours."]}}